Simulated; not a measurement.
{"formula": "ZnSeO3", "space_group": "P2_1/c", "property": "relaxed structure and formation energy", "method": {"name": "r²SCAN", "program": "dft", "known_error": "On oxides and halides in our tests, it missed measured formation enthalpies by 0.07 eV per atom and volumes by 1% on average. Its competing phases and elements may have used any of our builds. Put on one zero, their energies agreed within 0.13 meV per atom in nine of ten, but about one magnetic run in fifty ended in another state."}, "notes": ["The hull is built from a list of measured and predicted phases of these elements, in the same method. Most of those were relaxed by a learned potential and then loosely by DFT, which in a few left the potential's cell as it was.", "A label such as O1 counts that element's sites, in the structure's order.", "The formation energy is relative to hcp Zn, trigonal Se and O₂ molecules.", "The gap in r²SCAN is typically 20 to 30% too narrow, by our tests."], "caution": "Some of these results are doubtful; see the notes after them.", "values": {"formation_energy_eV_per_atom": -1.176, "energy_above_hull_meV_per_atom": 17, "cohesive_energy_eV_per_atom": 3.68, "band_gap_eV": 4.28, "gap_is_direct": false, "least_direct_gap_eV": 4.35, "density_g_per_cm3": 4.48, "volume_Å3_per_atom": 14.25, "magnetic_order": "none", "dimensions_of_bonding": 3, "is_polar": false, "nearest_neighbours_Å": {"Se–O": 1.68, "Zn–O": 1.96}, "neighbours": {"Zn": "5 O at 1.96 to 2.12 Å [distorted ZnO₅ trigonal bipyramid]", "Se": "3 O (1 at 1.68, 1 at 1.71 and 1 at 1.73 Å) [SeO₃ trigonal pyramid]", "O1": "1 Se at 1.71 Å and 2 Zn at 1.99 and 2.12 Å", "O2": "1 Se at 1.68 Å and 1 Zn at 1.96 Å (Se–O–Zn 119°)", "O3": "1 Se at 1.73 Å and 2 Zn at 2.04 and 2.12 Å"}, "shortest_distances_of_other_pairs_Å": {"Zn–Zn": 3.21}, "lowest_mixture_of_other_formulas": [{"formula": "Zn2Se3O8", "space_group": "C2/c", "share_of_atoms": 0.867, "formation_energy_eV_per_atom": -1.068, "structure_is_by_analogy": true}, {"formula": "ZnO", "space_group": "P6_3mc", "share_of_atoms": 0.133, "formation_energy_eV_per_atom": -1.636, "structure_is_from": "the Materials Project"}], "energy_above_that_mixture_meV_per_atom": -32}, "measured": ["Measured on ZnSeO3 (β): density 4.71 g/cm³.", "Measured on ZnSeO3 (α): density 3.94 g/cm³.", "Measured on ZnSeO3 (phase not stated): formation enthalpy -155.9 kcal/mol (298 K).", "Measured on ZnSeO3 (α): formation enthalpy -636.8 kJ/mol (single crystal, 298.15 K, solution calorimetry).", "Measured on ZnSeO3 (Pbca): volume 13.40 Å³/atom (diffraction)."], "structure": {"cell": {"a": 5.157, "b": 9.843, "c": 5.875, "beta": 107.19}, "sites": [["Zn", "4e", 0.2222, 0.1845, 0.3388], ["Se", "4e", 0.2943, 0.604, 0.6379], ["O", "4e", 0.0128, 0.7031, 0.5219], ["O", "4e", 0.2048, 0.5139, 0.8459], ["O", "4e", 0.4809, 0.2195, 0.6885]], "relaxed_in": "r²SCAN", "before_relaxation": {"source": "a guess, made by putting other elements into another crystal's structure, and relaxing or resizing it with learned potentials", "space_group": "P2_1/c", "cell": {"a": 4.561, "b": 9.103, "c": 6.666, "beta": 102.69}, "sites": [["Zn", "4e", 0.2008, 0.1821, 0.4322], ["Se", "4e", 0.3363, 0.5716, 0.6717], ["O", "4e", 0.0514, 0.6606, 0.5144], ["O", "4e", 0.1899, 0.5262, 0.8774], ["O", "4e", 0.4344, 0.2192, 0.7271]]}}, "notes_on_the_results": {"notes": ["DFT reaches this structure both by itself and after a learned potential has taken the relaxation's first steps. No distortion of lower symmetry was looked for, except any that an order of spins or orbitals brings, so the crystal may be unstable against one.", "The crystal's relaxation moved far from the starting structure.", "Through its 5 O, Zn shares edges with 2 Zn, and corners with 5 Se. Through its 3 O, Se shares corners with 5 Zn.", "The crystal lies 17 meV per atom above another structure of this formula, a measured one (COD 9017370) in space group Pbca. That structure has a formation energy of −1.193 eV per atom and 13.5 Å³ per atom, and is listed with 40 atoms in its primitive cell. On its own mesh of k-points, that structure's gap is 4.7 eV in r²SCAN.", "No moments survive from a start with parallel spins.", "The band gap is indirect, from a point near k = (0.28, 0, 0.17) to a point near k = (0.19, 0, 0.04). At their nearest, the two edges' k-points lie 0.22 Å⁻¹ apart. The least direct gap lies at a point near k = (0.27, 0, 0.07). Here k is in the reciprocal axes of the conventional cell."]}, "run_times": {"relaxation_and_ground_state": ["The learned potential PET-MAD, first guess at the structure, which DFT may not use (20 atoms): 29 s on 4 vCPUs (AMD EPYC).", "r²SCAN single point, 2 runs (20 atoms, 40 k-points, spin-polarised): 24 to 26 s each on 4 vCPUs (AMD EPYC).", "r²SCAN single point (20 atoms, 144 k-points): 11 s on 16 vCPUs (AMD EPYC).", "r²SCAN relaxation, 3 runs (20 atoms): from 6 s (24 k-points, 2 steps) to 15 s (24 k-points, 10 steps) on 16 vCPUs (AMD EPYC), summing to 35 s.", "r²SCAN single point with band energies, 2 runs (20 atoms, 40 k-points): 8 s (bands at 44 k-points) and 11 s (bands at 95 k-points) on 16 vCPUs (AMD EPYC).", "r²SCAN single point with band energies (20 atoms, 40 k-points, bands at 20 k-points): 17 s on 4 vCPUs (AMD EPYC).", "Together these used 24 vCPU-minutes."]}}